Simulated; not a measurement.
{"formula": "Ba2CuAu3Al4", "space_group": "P-4m2", "property": "Mössbauer parameters", "of": {"nucleus": "197Au"}, "method": {"name": "r²SCAN", "program": "dft", "known_error": "Those of linear gold(I) were 11 to 38% too small, and those of square-planar gold(III) up to 1.9 mm/s off, most of all where the measured one is near zero."}, "notes": ["Spin–orbit coupling is left out, which can move the gradients at and beside Au. In our tests it moved some heavy elements' by next to nothing, and Bi's in Bi₂Se₃ by over half.", "The line was fitted to shifts from −1.47 to +2.45 mm/s, so one outside that range may be further off."], "values": {"sites": {"Au1": {"isomer_shift_mm_per_s": null, "quadrupole_splitting_mm_per_s": 2.19, "Vzz_1e21_V_per_m2": 20.7, "asymmetry": 0, "Vzz_axis": "along c"}, "Au2": {"isomer_shift_mm_per_s": null, "quadrupole_splitting_mm_per_s": 0.13, "Vzz_1e21_V_per_m2": 1.16, "asymmetry": 0.57, "Vzz_axis": "along c (towards a neighbouring Al)"}}}, "structure": {"cell": {"a": 4.607, "c": 10.498}, "sites": [["Ba", "2g", 0, 0.5, 0.246], ["Cu", "1a", 0, 0, 0], ["Au", "1b", 0.5, 0.5, 0], ["Au", "2g", 0, 0.5, 0.6268], ["Al", "1c", 0.5, 0.5, 0.5], ["Al", "1d", 0, 0, 0.5], ["Al", "2g", 0, 0.5, 0.8868]], "relaxed_in": "r²SCAN", "starting_structure": "a calculated one from the Alexandria database"}, "ground_state": {"method": "r²SCAN", "program": "dft", "energy_above_hull_meV_per_atom": 77, "magnetic_order": "none"}, "notes_on_the_results": {"notes": ["The parameters are for atoms at rest. Velocities are for the γ ray of 77.3 keV. The splitting has the sign of eQVzz, for the ground level's tabulated quadrupole moment Q of +547 mb (Stone, IAEA, INDC(NDS)-0833, 2021). A site's number counts its element's sites in the structure's order.", "At Au1 the isomer shift comes out as +5.24 mm/s.", "At Au2 the isomer shift comes out as +5.28 mm/s.", "By Löwdin's projections in the DFT code, Au1's d orbitals hold 9.60 electrons, and dxy + dx²−y² − (dxz + dyz)/2 − dz² is −0.02, with z along the axis of Vzz; Au2's d orbitals hold 9.57 electrons, and dxy + dx²−y² − (dxz + dyz)/2 − dz² is −0.02, with z along the axis of Vzz. These counts move charge from anions to cations, so they compare only between sites with like neighbours, and to about 0.03 electron. A positive imbalance makes Vzz more positive, but uneven p orbitals, which aren't counted, often outweigh it.", "The isomer shift is against a source in Pt, from the density at the nucleus by a straight line that is fitted to the measured shifts of 12 sites. It misses those by nearly a fifth of their range, so the shift isn't given as a value."]}, "run_times": {"this_property": ["r²SCAN single point with electric field gradients (10 atoms, 1,800 k-points): 62 s on 4 vCPUs (Intel Xeon).", "r²SCAN single point with electric field gradients on a coarser k-mesh as a check (10 atoms, 800 k-points): 34 s on 4 vCPUs (Intel Xeon).", "r²SCAN single point (10 atoms, 384 k-points): 39 s on 4 vCPUs (AMD EPYC).", "Together these used 9.0 vCPU-minutes."]}}